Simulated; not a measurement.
{"formula": "Y3Cu3Sb4", "space_group": "I-43d", "property": "infrared spectrum", "method": {"name": "r²SCAN, from the harmonic vibrations at Γ and the Born charges", "program": "dft", "known_error": "In our tests of r²SCAN on 200 measured infrared and Raman lines of 41 crystals, half of the frequencies were within 1.6% and nine in ten within 7%, soft ones worst, but no intensity was compared with a measurement."}, "notes": ["By symmetry, the optical modes are A1 + 4E, seen in Raman spectra alone; 8T2, seen in both Raman and infrared spectra; and 3A2 + 7T1, seen in neither.", "Only a few kinds of bond are examined in naming a mode's motion, so it may also stretch others.", "The lines are at their harmonic, transverse frequencies. Stability away from Γ wasn't calculated. Intensities are areas, averaged over directions and for a mole of the formula as it's written. A relative one has the largest as 100, and is null where symmetry forbids the line. Only the main shares of the kinetic energy are given.", "The values leave out spin–orbit coupling."], "caution": "The crystal's structure or ground state is in some doubt; see the notes after the results.", "structure": {"cell": {"a": 9.569}, "sites": [["Y", "12a", 0.375, 0, 0.25], ["Cu", "12b", 0.875, 0, 0.25], ["Sb", "16c", 0.0782, 0.0782, 0.0782]], "relaxed_in": "r²SCAN", "starting_structure": "a calculated one from the Materials Project"}, "values": {"infrared_active_lines": 8, "strongest_line_cm-1": 149, "its_intensity_km_per_mol": 1301, "total_intensity_km_per_mol": 1791, "highest_polar_longitudinal_frequency_cm-1": 204, "lines": [{"frequency_cm-1": 77, "symmetry": "A2", "relative_intensity": null, "raman_active": false, "kinetic_energy": "Y 61%, Sb 30%"}, {"frequency_cm-1": 83, "symmetry": "T2", "relative_intensity": 18, "raman_active": true, "kinetic_energy": "Y 47%, Cu 30%, Sb 23%"}, {"frequency_cm-1": 85, "symmetry": "E", "relative_intensity": null, "raman_active": true, "kinetic_energy": "Y 83%"}, {"frequency_cm-1": 97, "symmetry": "T1", "relative_intensity": null, "raman_active": false, "kinetic_energy": "Sb 50%, Y 25%, Cu 25%"}, {"frequency_cm-1": 101, "symmetry": "A1", "relative_intensity": null, "raman_active": true, "kinetic_energy": "Sb 100%"}, {"frequency_cm-1": 104, "symmetry": "E", "relative_intensity": null, "raman_active": true, "kinetic_energy": "Sb 61%, Cu 27%"}, {"frequency_cm-1": 105, "symmetry": "T2", "relative_intensity": 0, "raman_active": true, "kinetic_energy": "Sb 79%, Cu 19%"}, {"frequency_cm-1": 106, "symmetry": "T1", "relative_intensity": null, "raman_active": false, "kinetic_energy": "Sb 67%, Cu 17%, Y 17%"}, {"frequency_cm-1": 108, "symmetry": "T1", "relative_intensity": null, "raman_active": false, "kinetic_energy": "Sb 44%, Y 40%, Cu 16%"}, {"frequency_cm-1": 112, "symmetry": "T2", "relative_intensity": 5, "raman_active": true, "kinetic_energy": "Sb 56%, Y 41%"}, {"frequency_cm-1": 123, "symmetry": "T2", "relative_intensity": 2, "raman_active": true, "kinetic_energy": "Y 60%, Cu 33%"}, {"frequency_cm-1": 132, "symmetry": "T1", "relative_intensity": null, "raman_active": false, "kinetic_energy": "Sb 57%, Cu 24%, Y 19%"}, {"frequency_cm-1": 140, "symmetry": "A2", "relative_intensity": null, "raman_active": false, "kinetic_energy": "Sb 66%, Y 34%"}, {"frequency_cm-1": 149, "symmetry": "T2", "relative_intensity": 100, "raman_active": true, "kinetic_energy": "Y 69%, Sb 25%"}, {"frequency_cm-1": 151, "symmetry": "E", "relative_intensity": null, "raman_active": true, "kinetic_energy": "Sb 95%"}, {"frequency_cm-1": 164, "symmetry": "T1", "relative_intensity": null, "raman_active": false, "kinetic_energy": "Cu 45%, Y 36%, Sb 19%"}, {"frequency_cm-1": 169, "symmetry": "T1", "relative_intensity": null, "raman_active": false, "kinetic_energy": "Sb 38%, Y 37%, Cu 25%", "motion": "stretches Cu–Sb"}, {"frequency_cm-1": 172, "symmetry": "T2", "relative_intensity": 0, "raman_active": true, "kinetic_energy": "Cu 67%, Sb 17%, Y 17%", "motion": "stretches Cu–Sb"}, {"frequency_cm-1": 182, "symmetry": "T2", "relative_intensity": 10, "raman_active": true, "kinetic_energy": "Cu 57%, Y 25%, Sb 18%", "motion": "stretches Cu–Sb"}, {"frequency_cm-1": 183, "symmetry": "A2", "relative_intensity": null, "raman_active": false, "kinetic_energy": "Cu 91%", "motion": "stretches Cu–Sb"}, {"frequency_cm-1": 184, "symmetry": "T1", "relative_intensity": null, "raman_active": false, "kinetic_energy": "Cu 48%, Sb 26%, Y 26%", "motion": "stretches Cu–Sb"}, {"frequency_cm-1": 203, "symmetry": "T2", "relative_intensity": 3, "raman_active": true, "kinetic_energy": "Cu 66%, Sb 24%", "motion": "stretches Cu–Sb"}, {"frequency_cm-1": 204, "symmetry": "E", "relative_intensity": null, "raman_active": true, "kinetic_energy": "Cu 67%, Sb 33%", "motion": "stretches Cu–Sb"}]}, "ground_state": {"method": "r²SCAN", "program": "dft", "energy_above_hull_meV_per_atom": 8, "magnetic_order": "none"}, "notes_on_the_results": {"notes": ["The Born charges, as means over directions and each element's atoms, are 3.53 for Y, −0.69 for Cu and −2.13 for Sb. A flat surface's strongest phonon polariton, at which the permittivity is −1, lies at 162 cm⁻¹.", "The remaining notes are on the crystal's structure and ground state.", "In r²SCAN, a gap as narrow as this crystal's is often half the real one, or less."]}, "run_times": {"this_property": ["r²SCAN DFPT Γ-point phonons, permittivity and Born charges with their ground state (20 atoms, 5×5×5 k-mesh, further k-points of its own for the field's response): 2.3 min on 16 vCPUs (AMD EPYC)."]}}